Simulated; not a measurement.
{"formula": "Cr4Rh4Pt5", "space_group": "I4/m", "property": "magnetic ground state among collinear orders", "method": {"name": "r²SCAN", "program": "dft", "known_error": "On metals of V to Ni other than oxides and halides in our tests, it told rightly whether a magnet has a net moment or is an antiferromagnet in 82 of 96, made strong magnets' net moments 14% too large on average, and gave moments to 13 of 22 that have no magnetic order. Its competing phases and elements may have used any of our builds. Put on one zero, their energies agreed within 0.13 meV per atom in nine of ten, but about one magnetic run in fifty ended in another state."}, "notes": ["The moments are spins alone, and a site's is that within a sphere whose radius is about 0.4 of its atom's shortest bond.", "A label such as Pt1 counts that element's sites, in the structure's order.", "The values with spin–orbit coupling rest on a further run, with no atom moved and the spins started along c. All the others leave it out.", "r²SCAN puts the magnetic metals Cr, Fe and Co too low in energy beside many of their compounds, so one that has been made can seem unstable, most of all where that element is among its competing phases.", "Plain r²SCAN's moments in the antiferromagnetic metals that we tested were about right where the measured ones are large, but 1 to 2 μB too high where those are about 2 μB or less. Plain r²SCAN also gives moments, small or large, to many metals that have no magnetic order."], "caution": "Some of these results are doubtful; see the notes after them.", "values": {"magnetic_order": "antiferromagnetic", "kind_of_order_is_decided_in_this_method": true, "net_moment_μB_per_formula_unit": 0.0, "site_moments_μB": {"Cr": [2.88, -2.88], "Pt1": [0.06, -0.06], "Pt2": [0.07, -0.07]}, "with_spin_orbit": {"sizes_of_spin_moments_μB": {"Cr": 2.87}}, "without_it_on_the_same_k_points": {"sizes_of_spin_moments_μB": {"Cr": 2.88}}, "list_of_orders": [{"order": "the ground state's order (spins opposed in all of the Cr–Cr pairs at 2.87 Å, none at 3.79 Å and none at 3.87 Å)", "energy_meV_per_magnetic_atom": -117}, {"order": "spins opposed in all of the Cr–Cr pairs at 2.87 Å, half at 3.79 Å and none at 3.87 Å", "energy_meV_per_magnetic_atom": -54}, {"order": "spins opposed in half of the Cr–Cr pairs at 2.87 Å, all at 3.79 Å and all at 3.87 Å", "energy_meV_per_magnetic_atom": -53}, {"order": "spins opposed in half of the Cr–Cr pairs at 2.87 Å, half at 3.79 Å and none at 3.87 Å", "energy_meV_per_magnetic_atom": -31}, {"order": "parallel spins on Cr with Rh opposed", "energy_meV_per_magnetic_atom": 0}]}, "structure": {"cell": {"a": 9.794, "c": 3.851}, "sites": [["Cr", "8h", 0.1521, 0.2323, 0], ["Rh", "8h", 0.0775, 0.6165, 0], ["Pt", "2a", 0, 0, 0], ["Pt", "8h", 0.3045, 0.4537, 0]], "relaxed_in": "r²SCAN", "starting_structure": "a calculated one from the Alexandria database"}, "ground_state": {"method": "r²SCAN", "program": "dft", "energy_above_hull_meV_per_atom": 54}, "notes_on_the_results": {"notes": ["By their coarse meshes of k-points, the list's energies can be several meV off.", "Spins are opposed in all of the Cr–Cr pairs at 2.74 Å and in none at 3.85 Å. The spins form alternating (001) layers, 1.9 Å apart.", "This is the lowest state found from 12 collinear starts. The list's distances and energies, per Cr, are from rougher runs with fewer k-points, on the structure relaxed from parallel spins. With the two compared states relaxed and with the full k-points, this state lies 143 meV per Cr below the state whose large Cr spins are parallel. The list leaves out further states, from −26 up."]}}